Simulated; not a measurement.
{"formula": "SrLaAsS", "space_group": "R3m", "property": "electronic permittivity and Born charges", "method": {"name": "HSE06 perturbation theory, with the ions held, on the structure from r²SCAN+rVV10", "program": "dft", "known_error": "In our tests of HSE06 on 19 crystals without moments, the electronic permittivity was typically 2% from the measured one, and at worst 35% too low."}, "notes": ["The indices and the reflectance, at normal incidence, hold well below the gap and above the vibrations, and the polarisability is by Clausius and Mossotti's relation. A single permittivity is a mean over directions, and the single index and the reflectance follow from the mean electronic permittivity. The principal indices are listed lowest first, and the birefringence is their spread.", "Tensors have x along a and y in the plane of a and b, and a Born tensor is that of the atom at its site's listed position, with a row for each direction of the field.", "The structure's stability wasn't tested in HSE06."], "caution": "Some of these results are doubtful; see the notes after them.", "values": {"electronic_permittivity": 7.33, "refractive_index": 2.71, "principal_refractive_indices": [2.552, 2.781, 2.781], "birefringence": 0.229, "reflectance_below_the_gap": 0.212, "electronic_polarisability_Å3_per_formula_unit": 18.6, "electronic_permittivity_tensor": [[7.73, 0, 0], [0, 7.73, 0], [0, 0, 6.51]], "born_charges_e": [{"site": "Sr", "mean": 2.51, "tensor": [[2.3, 0, 0], [0, 2.3, 0], [0, 0, 2.93]]}, {"site": "La", "mean": 3.89, "tensor": [[4.41, 0, 0], [0, 4.41, 0], [0, 0, 2.84]]}, {"site": "As", "mean": -3.44, "tensor": [[-3.78, 0, 0], [0, -3.78, 0], [0, 0, -2.75]]}, {"site": "S", "mean": -2.96, "tensor": [[-2.93, 0, 0], [0, -2.93, 0], [0, 0, -3.02]]}]}, "structure": {"cell": {"a": 4.339, "c": 21.114}, "sites": [["Sr", "3a", 0, 0, 0], ["La", "3a", 0, 0, 0.4989], ["As", "3a", 0, 0, 0.7552], ["S", "3a", 0, 0, 0.2475]], "relaxed_in": "r²SCAN+rVV10", "starting_structure": "a calculated one from the Alexandria database"}, "ground_state": {"method": "r²SCAN+rVV10", "program": "dft", "energy_above_hull_meV_per_atom": 75, "magnetic_order": "none"}, "notes_on_the_results": {"notes": ["Those differ slightly, which adds to the error of any difference between the runs, and can by itself fail a check.", "The field's first k-mesh was too coarse, so HSE06's response is from a finer one.", "Where the gap without exact exchange is narrow or closed, as it is here, HSE06's electronic permittivity can be far off.", "The remaining notes are on the crystal's structure and ground state.", "At its size, the gap in r²SCAN+rVV10 is typically 20 to 40% too narrow, by our tests, and can be under half the real one."]}, "run_times": {"this_property": ["HSE06 single point (4 atoms, 64 k-points): 5 s on 16 vCPUs (AMD EPYC).", "HSE06 DFPT permittivity and Born charges with their ground state (4 atoms, 64 k-points): 3.6 min on 16 vCPUs (AMD EPYC).", "r²SCAN DFPT permittivity and Born charges with their ground state (4 atoms, 64 k-points): 20 s on 4 vCPUs (AMD EPYC).", "r²SCAN DFPT permittivity and Born charges with their ground state (4 atoms, 196 k-points, further k-points of its own for the field's response): 26 s on 4 vCPUs (AMD EPYC).", "HSE06 DFPT permittivity and Born charges with their ground state (4 atoms, 256 k-points, further k-points of its own for the field's response): 1.7 min on 32 vCPUs (Intel Xeon).", "Together these used 1.9 vCPU-hours."]}}